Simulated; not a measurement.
{"material": "Hf₅Ge₃ on BAs(001)", "family": "metallic compounds on III–V and II–VI semiconductors", "design": {"semiconductor": "BAs", "face": "(001)", "contact": "Hf5Ge3"}, "name": "Hf₅Ge₃ on BAs(001)", "semiconductor": "BAs", "semiconductor_face": "(001)", "contact": "Hf5Ge3", "contact_structure": "Mn₅Si₃ type", "contact_space_group": "P6_3/mcm", "spin": "none, so any magnetic order is left out", "terminating_element": null, "segregated_element": null, "method": "Periodic cells of alternating semiconductor and contact, each with two interfaces and its own orientation of the contact, which takes the strain. The learned potential PET-MAD chose each cell's endings and arrangement. Our DFT code then relaxed all but the semiconductor's middle in r²SCAN (PAW, 480 eV). A barrier joins r²SCAN's Fermi level to the bulk's HSE06 band edges through the electrostatic potential in that middle, with spin–orbit coupling in the valence edge. It and the interface energy are means of the cell's two interfaces. The interface energy is against the bulk semiconductor and the strained contact, whose strain energy is the learned potential's, at the chemical potentials given, which are in the middle of any range that is left free, and against the pure element for any added atoms. That with no reservoir has each cell at the potentials that favour it least, of those that the two crystals allow. A relaxation has settled once its forces are under 0.12 eV/Å and the next step promises under 0.03 eV, or once they are under 0.35 eV/Å and two steps have gained under 0.03 eV.", "check_against_measurements": {"summary": "This method failed its comparison with measurements on such contacts. Against 47 published barriers of cleanly laid contacts on III–V crystals, nearly all pure metals and two on an antimony-covered face, it was 0.30 eV off (root mean square), and 0.19 eV too low on average. The difference between two contacts on one crystal was 0.22 eV off, which is worse than the 0.17 eV of predicting none, though the difference between two semiconductors under one metal did beat that. These compounds, the ordered alloys and interface energies are unchecked. So these values are this method's, and aren't known to be a real contact's.", "properties": {}}, "notes": ["arsenic's chemical potential is against its layers as r²SCAN relaxed them, which lie much further apart than in grey arsenic", "every interface is clean and at 0 K; the search lets the outer 3 to 4 Å of each crystal mix, which for a reactive metal can take up most or all of the contact, as that may be only 11 Å thick", "the search is short and can miss the lowest arrangement, and the barriers have no image lowering or band bending", "the k-mesh is shifted to leave out the zone's centre, so states at a band's very edge aren't sampled; a negative barrier means that the Fermi level lies in the band, and its size is rough", "VASP supplied the band edges' small steps from the k-mesh to the true extrema, and the spin–orbit shift"], "caution": "Some of these results are doubtful; see the notes after them.", "electron_barrier_eV": 1.12, "hole_barrier_eV": 0.64, "hse06_band_gap_eV": 1.76, "interface_energy_J_per_m2": 0.72, "interface_energy_with_no_reservoir_J_per_m2": 1.13, "values_are": "means over the cells", "cells_without_a_result": 0, "barrier_standard_error_eV": 0.21, "barrier_standard_error_is": "from the difference between a cell's two interfaces", "chemical_potentials_against_the_elements_eV": {"B": -0.1, "As": -0.1, "Hf": -0.59, "Ge": -0.98}, "cells": [{"contact_face": "(10-11)", "contact_strains_percent": [4.8, -6.7], "area_angstrom2": 68.7, "formula": "As54B48Ge18Hf35", "electron_barrier_eV": 1.12, "hole_barrier_eV": 0.64, "interface_energy_J_per_m2": 0.72, "rough_electron_barriers_at_the_semiconductors_upper_and_lower_faces_from_the_field_in_its_middle_eV": [0.91, 1.34], "depth_of_the_deepest_atom_whose_bonding_differs_from_the_bulks_angstrom": 3.6, "k_mesh": [4, 4, 1], "largest_force_eV_per_angstrom": 0.055, "relaxation_settled": true, "thickest_mixed_layer_angstrom": 2.4, "contact_atoms": 53, "contact_atoms_over_3.6_angstrom_from_the_semiconductors": 35, "structure_from_the_learned_potential": {"lattice_angstrom": [[3.384, 6.769, 0.0], [-6.769, 6.769, 0.0], [-0.363, -0.33, 35.871]], "species": ["Ge", "Hf", "Ge", "Hf", "Hf", "Ge", "Ge", "Hf", "Hf", "Ge", "Hf", "As", "Hf", "Hf", "As", "Hf", "As", "As", "As", "As", "Hf", "B", "B", "B", "B", "B", "B", "As", "As", "As", "As", "As", "As", "B", "B", "B", "B", "B", "B", "As", "As", "As", "As", "As", "As", "B", "B", "B", "B", "B", "B", "As", "As", "As", "As", "As", "As", "B", "B", "B", "B", "B", "B", "As", "As", "As", "As", "As", "As", "B", "B", "B", "B", "B", "B", "As", "As", "As", "As", "As", "As", "B", "B", "B", "B", "B", "B", "As", "As", "As", "As", "As", "As", "B", "B", "B", "B", "B", "B", "As", "As", "As", "As", "As", "As", "B", "B", "B", "B", "B", "B", "As", "As", "As", "As", "As", "As", "Hf", "Hf", "Hf", "Hf", "Ge", "Hf", "Hf", "Ge", "Ge", "Hf", "Hf", "Ge", "Hf", "Ge", "Hf", "Hf", "Ge", "Hf", "Hf", "Ge", "Hf", "Hf", "Ge", "Hf", "Ge", "Hf", "Hf", "Ge", "Hf", "Ge", "Hf", "Hf", "Ge", "Hf", "Hf", "Ge", "Hf", "Hf"], "cartesian_positions_angstrom": [[1.931, 3.817, -14.139], [-2.692, 8.904, -13.919], [-1.161, 6.627, -13.631], [-2.592, 11.995, -13.349], [0.744, 8.429, -13.171], [-4.087, 7.028, -12.413], [-0.404, 2.773, -12.211], [-2.537, 4.759, -11.895], [0.688, 5.448, -12.08], [-1.325, 10.015, -11.869], [-4.15, 9.637, -11.472], [-3.641, 12.315, -10.996], [-1.633, 7.592, -10.91], [1.85, 7.817, -10.255], [0.506, 2.922, -9.905], [-5.196, 6.807, -9.557], [-0.252, 5.705, -9.407], [-3.358, 4.767, -9.117], [-0.078, 8.918, -8.905], [-3.431, 8.822, -8.915], [-4.439, 11.591, -8.635], [-0.052, 1.444, -8.492], [-1.899, 11.835, -7.855], [-1.719, 5.149, -7.872], [-1.726, 8.542, -7.72], [-1.561, 1.72, -7.715], [-5.283, 8.354, -7.661], [-1.629, 3.452, -6.615], [1.707, 6.718, -6.656], [-1.699, 6.797, -6.621], [-1.743, 10.231, -6.554], [-5.062, 6.676, -6.542], [-5.117, 10.085, -6.542], [-6.795, 6.755, -5.38], [-0.013, 3.406, -5.351], [0.01, 6.756, -5.428], [-3.363, 3.433, -5.422], [-3.355, 6.761, -5.381], [-3.412, 10.138, -5.345], [-0.006, 1.691, -4.188], [0.004, 5.092, -4.187], [0.007, 8.469, -4.229], [-3.372, 5.081, -4.184], [-3.379, 8.451, -4.177], [-3.404, 11.843, -4.176], [-5.077, 5.077, -2.992], [-5.077, 8.461, -2.992], [1.692, 5.077, -2.992], [-1.692, 1.692, -2.992], [-1.692, 5.077, -2.992], [-1.692, 8.461, -2.992], [-5.077, 6.769, -1.795], [-5.077, 10.154, -1.795], [1.692, 6.769, -1.795], [-1.692, 3.384, -1.795], [-1.692, 6.769, -1.795], [-1.692, 10.154, -1.795], [-3.384, 3.384, -0.598], [-3.384, 6.769, -0.598], [-3.384, 10.154, -0.598], [-6.769, 6.769, -0.598], [0.0, 3.384, -0.598], [0.0, 6.769, -0.598], [-3.384, 5.077, 0.598], [-3.384, 8.461, 0.598], [-3.384, 11.846, 0.598], [0.0, 1.692, 0.598], [0.0, 5.077, 0.598], [0.0, 8.461, 0.598], [-1.692, 1.692, 1.795], [-1.692, 5.077, 1.795], [-1.692, 8.461, 1.795], [-5.077, 5.077, 1.795], [-5.077, 8.461, 1.795], [1.692, 5.077, 1.795], [-1.692, 3.384, 2.992], [-1.692, 6.769, 2.992], [-1.692, 10.154, 2.992], [-5.077, 6.769, 2.992], [-5.077, 10.154, 2.992], [1.692, 6.769, 2.992], [-6.768, 6.775, 4.184], [0.002, 3.384, 4.191], [0.001, 6.762, 4.184], [-3.388, 3.38, 4.192], [-3.39, 6.768, 4.182], [-3.384, 10.152, 4.188], [0.011, 1.693, 5.391], [0.008, 5.077, 5.386], [-0.006, 8.445, 5.382], [-3.399, 5.083, 5.38], [-3.387, 8.453, 5.383], [-3.381, 11.856, 5.37], [-1.699, 5.072, 6.554], [1.689, 8.457, 6.573], [-1.718, 11.862, 6.583], [-1.699, 8.44, 6.579], [1.719, 5.059, 6.586], [-5.064, 8.478, 6.6], [-1.712, 3.383, 7.71], [-1.723, 10.148, 7.73], [1.716, 6.75, 7.778], [-1.713, 6.736, 7.785], [-5.065, 6.794, 7.796], [-5.042, 10.172, 7.803], [-3.405, 3.434, 8.871], [-0.03, 3.382, 8.874], [-0.026, 6.742, 8.987], [-3.394, 6.732, 9.024], [-6.706, 6.797, 9.06], [-3.347, 10.117, 9.06], [-0.183, 8.55, 10.07], [-3.523, 5.029, 10.18], [0.088, 1.899, 10.26], [-3.232, 8.361, 10.283], [-0.197, 4.903, 10.291], [-2.953, 11.82, 10.32], [1.668, 6.756, 10.7], [-4.796, 10.089, 11.654], [-2.072, 3.312, 11.751], [-1.441, 7.88, 12.343], [-4.536, 7.523, 12.721], [-3.198, 12.513, 13.078], [0.021, 5.165, 13.098], [1.326, 7.647, 13.176], [-1.398, 10.401, 13.298], [-3.055, 5.572, 13.968], [0.119, 2.22, 14.108], [2.015, 4.055, 14.588], [-3.035, 8.675, 14.702], [-0.95, 6.898, 15.122], [0.31, 9.421, 15.241], [2.011, 6.568, 15.536], [-5.219, 6.978, 15.413], [-2.34, 11.276, 16.109], [-0.42, 4.571, 16.298], [-0.909, 2.078, 16.901], [-4.767, 9.226, 16.905], [-3.1, 6.414, 17.204], [-1.903, 8.972, 17.329], [0.286, 7.26, 17.661], [1.927, 5.008, 17.842], [-6.343, 6.842, 18.368], [-3.119, 3.491, 18.439], [-1.26, 5.326, 18.987], [0.383, 3.085, 19.173], [-4.167, 8.163, 19.4], [-2.951, 10.703, 19.522], [-1.328, 7.89, 19.853], [1.594, 8.266, 19.934], [1.053, 5.798, 20.598], [-3.744, 5.854, 20.611], [-0.838, 10.154, 21.31], [-1.381, 3.774, 21.357], [0.468, 0.95, 21.515]]}, "structure_relaxed_in_r2scan": {"lattice_angstrom": [[3.384, 6.769, 0.0], [-6.769, 6.769, 0.0], [-0.264, -0.313, 35.936]], "species": ["Ge", "Hf", "Ge", "Hf", "Hf", "Ge", "Ge", "Hf", "Hf", "Ge", "Hf", "As", "Hf", "Hf", "As", "Hf", "As", "As", "As", "As", "Hf", "B", "B", "B", "B", "B", "B", "As", "As", "As", "As", "As", "As", "B", "B", "B", "B", "B", "B", "As", "As", "As", "As", "As", "As", "B", "B", "B", "B", "B", "B", "As", "As", "As", "As", "As", "As", "B", "B", "B", "B", "B", "B", "As", "As", "As", "As", "As", "As", "B", "B", "B", "B", "B", "B", "As", "As", "As", "As", "As", "As", "B", "B", "B", "B", "B", "B", "As", "As", "As", "As", "As", "As", "B", "B", "B", "B", "B", "B", "As", "As", "As", "As", "As", "As", "B", "B", "B", "B", "B", "B", "As", "As", "As", "As", "As", "As", "Hf", "Hf", "Hf", "Hf", "Ge", "Hf", "Hf", "Ge", "Ge", "Hf", "Hf", "Ge", "Hf", "Ge", "Hf", "Hf", "Ge", "Hf", "Hf", "Ge", "Hf", "Hf", "Ge", "Hf", "Ge", "Hf", "Hf", "Ge", "Hf", "Ge", "Hf", "Hf", "Ge", "Hf", "Hf", "Ge", "Hf", "Hf"], "cartesian_positions_angstrom": [[1.881, 3.819, -14.181], [-2.739, 8.91, -13.899], [-1.199, 6.643, -13.688], [-2.658, 11.986, -13.369], [0.715, 8.445, -13.215], [-4.159, 7.027, -12.453], [-0.47, 2.864, -12.228], [-2.642, 4.794, -11.968], [0.671, 5.483, -12.135], [-1.383, 10.026, -11.846], [-4.265, 9.64, -11.5], [-3.707, 12.294, -10.984], [-1.648, 7.588, -10.988], [1.912, 7.884, -10.284], [0.436, 3.06, -9.858], [-5.236, 6.767, -9.522], [-0.254, 5.817, -9.427], [-3.34, 4.768, -9.079], [-0.054, 8.882, -8.889], [-3.461, 8.825, -8.96], [-4.536, 11.653, -8.615], [-0.037, 1.436, -8.487], [-1.863, 11.816, -7.838], [-1.695, 5.166, -7.871], [-1.748, 8.55, -7.741], [-1.567, 1.718, -7.725], [-5.274, 8.348, -7.656], [-1.62, 3.457, -6.616], [1.711, 6.741, -6.617], [-1.701, 6.809, -6.617], [-1.735, 10.207, -6.551], [-5.06, 6.679, -6.526], [-5.101, 10.074, -6.543], [-6.791, 6.751, -5.365], [0.0, 3.395, -5.354], [0.01, 6.769, -5.418], [-3.362, 3.427, -5.42], [-3.357, 6.761, -5.372], [-3.408, 10.128, -5.345], [-0.001, 1.688, -4.183], [0.001, 5.092, -4.189], [0.008, 8.472, -4.22], [-3.371, 5.077, -4.182], [-3.378, 8.449, -4.171], [-3.4, 11.838, -4.175], [-5.077, 5.077, -2.992], [-5.077, 8.461, -2.992], [1.692, 5.077, -2.992], [-1.692, 1.692, -2.992], [-1.692, 5.077, -2.992], [-1.692, 8.461, -2.992], [-5.077, 6.769, -1.795], [-5.077, 10.154, -1.795], [1.692, 6.769, -1.795], [-1.692, 3.384, -1.795], [-1.692, 6.769, -1.795], [-1.692, 10.154, -1.795], [-3.384, 3.384, -0.598], [-3.384, 6.769, -0.598], [-3.384, 10.154, -0.598], [-6.769, 6.769, -0.598], [0.0, 3.384, -0.598], [0.0, 6.769, -0.598], [-3.384, 5.077, 0.598], [-3.384, 8.461, 0.598], [-3.384, 11.846, 0.598], [0.0, 1.692, 0.598], [0.0, 5.077, 0.598], [0.0, 8.461, 0.598], [-1.692, 1.692, 1.795], [-1.692, 5.077, 1.795], [-1.692, 8.461, 1.795], [-5.077, 5.077, 1.795], [-5.077, 8.461, 1.795], [1.692, 5.077, 1.795], [-1.692, 3.384, 2.992], [-1.692, 6.769, 2.992], [-1.692, 10.154, 2.992], [-5.077, 6.769, 2.992], [-5.077, 10.154, 2.992], [1.692, 6.769, 2.992], [-6.768, 6.777, 4.182], [0.001, 3.387, 4.191], [0.002, 6.765, 4.182], [-3.386, 3.382, 4.19], [-3.39, 6.771, 4.177], [-3.385, 10.154, 4.189], [0.008, 1.694, 5.389], [0.003, 5.082, 5.384], [-0.005, 8.445, 5.38], [-3.395, 5.089, 5.37], [-3.39, 8.451, 5.379], [-3.386, 11.86, 5.368], [-1.705, 5.08, 6.554], [1.692, 8.462, 6.571], [-1.71, 11.866, 6.562], [-1.702, 8.44, 6.57], [1.71, 5.071, 6.578], [-5.068, 8.478, 6.599], [-1.719, 3.392, 7.715], [-1.721, 10.156, 7.703], [1.706, 6.758, 7.78], [-1.716, 6.742, 7.793], [-5.066, 6.781, 7.797], [-5.053, 10.182, 7.797], [-3.431, 3.429, 8.864], [-0.04, 3.391, 8.891], [-0.032, 6.765, 8.982], [-3.399, 6.732, 9.028], [-6.706, 6.779, 9.05], [-3.328, 10.146, 9.018], [-0.22, 8.558, 10.108], [-3.53, 5.005, 10.183], [0.072, 1.867, 10.228], [-3.3, 8.425, 10.227], [-0.243, 4.901, 10.332], [-2.978, 11.799, 10.326], [1.624, 6.713, 10.728], [-4.885, 10.012, 11.731], [-2.022, 3.271, 11.791], [-1.494, 7.842, 12.337], [-4.532, 7.456, 12.802], [-3.185, 12.458, 13.096], [0.013, 5.167, 13.125], [1.37, 7.631, 13.189], [-1.35, 10.374, 13.362], [-3.032, 5.559, 14.102], [0.12, 2.203, 14.245], [2.011, 4.045, 14.641], [-3.029, 8.667, 14.733], [-0.919, 6.901, 15.181], [0.346, 9.372, 15.267], [2.03, 6.576, 15.562], [-5.195, 6.966, 15.465], [-2.352, 11.28, 16.184], [-0.388, 4.567, 16.358], [-0.897, 2.083, 16.964], [-4.734, 9.22, 16.962], [-3.1, 6.443, 17.286], [-1.872, 8.967, 17.357], [0.321, 7.256, 17.712], [1.968, 5.015, 17.886], [-6.337, 6.864, 18.467], [-3.09, 3.502, 18.459], [-1.255, 5.341, 19.034], [0.394, 3.107, 19.215], [-4.161, 8.189, 19.478], [-2.934, 10.704, 19.569], [-1.316, 7.913, 19.884], [1.61, 8.282, 19.972], [1.068, 5.812, 20.624], [-3.685, 5.867, 20.642], [-0.8, 10.172, 21.33], [-1.346, 3.793, 21.397], [0.458, 1.003, 21.608]]}}], "notes_on_the_results": {"notes": ["in cell 1 the two interfaces together are rich in the semiconductor's anions, as the search could choose among a face's endings and add atoms; a real contact with fewer to draw on could have another barrier", "in its cell the two crystals have mixed, so the interface isn't abrupt: the barrier there is that of the mixed layer found, and not of the contact's own crystal and face, and the interface energy includes the heat of that reaction, as far as this thin cell and short search let it go", "the search could add or remove atoms at the chemical potentials given, as if from a reservoir, and the interface energy includes what that gained; had the two crystals been their only source, with pure elements left over, the same cells would give 1.13 J/m², or less if those elements reacted in turn"]}, "run_times": ["structure search with the learned potential PET-MAD (155 atoms): 933 s on 16 vCPUs (AMD EPYC).", "r²SCAN relaxation in our DFT code (155 atoms): 240 s on 16 vCPUs (AMD EPYC).", "r²SCAN single point in our DFT code (155 atoms): 2,102 s on 16 vCPUs (AMD EPYC)."]}